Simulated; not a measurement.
{"formula": "HfO2", "space_group": "P2_1/c", "property": "Seebeck coefficient against doping and temperature", "of": {"carriers": "holes"}, "method": {"name": "Boltzmann equation at a constant relaxation time, on HSE06's bands with spin–orbit coupling, as our own script fitted them to its levels and r²SCAN's", "program": "The DFT code and BoltzTraP2 26.3.1", "known_error": "In our only tests with gaps over 1 eV in r²SCAN, on three oxides and TiCoSb, whose gaps reach 2.2 eV, it fell short of all 14 measured coefficients, typically by a third."}, "notes": ["BoltzTraP2 interpolated the bands from 230 k-points that symmetry leaves distinct, and misses further points near the edges by about 1 meV.", "Each mass is that of one parabolic band with as many holes and the same conductivity or Seebeck coefficient.", "While one sign of carrier conducts, the coefficient depends on how the relaxation time changes with energy, and not on its length. The second set of values has scattering in proportion to the density of states, which in doped crystals missed measurements by more, nearly always falling short, and sometimes had the wrong sign.", "Doping only moves the Fermi level in the static crystal's bands, which is crude at 10²¹ per cm³. Phonon drag and polarons are left out, and whether the crystal can be so doped or so heated isn't calculated.", "The remaining notes are on the crystal's structure and ground state.", "The gap in r²SCAN is typically 20 to 30% too narrow, by our tests."], "caution": "Some of these results are doubtful; see the notes after them.", "values": {"net_doping_per_cm3": [1e+18, 1e+19, 1e+20, 1e+21], "seebeck_coefficient_microvolt_per_K": {"300 K": [678, 481, 286, 105], "600 K": [750, 552, 354, 159], "900 K": [789, 590, 392, 196]}, "seebeck_coefficient_with_scattering_by_density_of_states_microvolt_per_K": {"300 K": [616, 420, 235, 103], "600 K": [723, 525, 329, 143], "900 K": [760, 562, 364, 167]}, "seebeck_coefficient_by_axis_microvolt_per_K": {"best conducting": {"300 K": [686, 488, 293, 106], "600 K": [749, 551, 352, 154], "900 K": [781, 583, 384, 185]}, "second": {"300 K": [677, 479, 285, 106], "600 K": [750, 551, 353, 158], "900 K": [783, 584, 386, 188]}, "third": {"300 K": [614, 416, 222, 74], "600 K": [776, 579, 388, 252], "900 K": [894, 696, 500, 316]}}, "conductivity_over_relaxation_time_1e18_per_ohm_m_s": {"300 K": [0.012, 0.12, 1.2, 12], "600 K": [0.011, 0.11, 1.1, 11], "900 K": [0.011, 0.11, 1.1, 11]}, "conductivity_over_relaxation_time_by_axis_1e18_per_ohm_m_s": {"best conducting": {"300 K": [0.019, 0.19, 1.9, 20], "600 K": [0.02, 0.2, 2.0, 19], "900 K": [0.018, 0.18, 1.8, 18]}, "second": {"300 K": [0.013, 0.13, 1.3, 13], "600 K": [0.013, 0.13, 1.3, 13], "900 K": [0.013, 0.13, 1.3, 12]}, "third": {"300 K": [0.002, 0.02, 0.18, 1.0], "600 K": [0.0015, 0.015, 0.15, 1.4], "900 K": [0.002, 0.02, 0.21, 2.3]}}, "fermi_level_below_the_valence_band_top_eV": {"300 K": [-0.13, -0.07, -0.01, 0.09], "600 K": [-0.32, -0.2, -0.08, 0.07], "900 K": [-0.53, -0.35, -0.17, 0.03]}, "conductivity_mass_in_electron_masses": {"300 K": [2.4, 2.4, 2.4, 2.4], "600 K": [2.5, 2.5, 2.5, 2.5], "900 K": [2.6, 2.6, 2.6, 2.6]}, "seebeck_mass_in_electron_masses": {"300 K": [4.2, 4.2, 4.2, 3.8], "600 K": [3.7, 3.7, 3.6, 3.3], "900 K": [3.3, 3.3, 3.3, 3.1]}, "highest_power_factor_over_relaxation_time_1e10_W_per_m_K2_s": {"300 K": 15, "600 K": 29, "900 K": 41}, "doping_at_that_power_factor_per_cm3": {"300 K": 5e+20, "600 K": 9e+20, "900 K": 1e+21}, "seebeck_coefficient_at_that_power_factor_microvolt_per_K": {"300 K": 155, "600 K": 169, "900 K": 196}, "gap_of_these_bands_eV": 5.69}, "structure": {"cell": {"a": 5.114, "b": 5.181, "c": 5.296, "beta": 99.49}, "sites": [["Hf", "4e", 0.2238, 0.0419, 0.2919], ["O", "4e", 0.0521, 0.7424, 0.5214], ["O", "4e", 0.4302, 0.1665, 0.6558]], "relaxed_in": "r²SCAN", "starting_structure": "a measured one from the Crystallography Open Database"}, "ground_state": {"method": "r²SCAN", "program": "dft", "energy_above_hull_meV_per_atom": 0, "magnetic_order": "none"}, "notes_on_the_results": {"notes": ["The bands are r²SCAN's, corrected by a fit to HSE06's own levels at 44 k-points. Near the edges the fit misses a point that is left out of it by about 1 meV, on average.", "The bands have a gap of 5.69 eV, against a gap of 4.59 eV in r²SCAN with spin–orbit coupling.", "Within 0.3 eV of their top, the valence bands have maxima at Γ (one valley) and at Γ (one valley, 0.20 eV lower).", "The values without an axis are for grains of all orientations side by side. In so low a symmetry the axes are the conductivity's principal ones, which are found anew at each doping and temperature. It can conduct under 5% as well along the third as it does at best, so the coefficient there is of little use.", "The highest power factor is sought among the dopings of 10¹⁷ to 10²¹ per cm³ that give the coefficient the carriers' own sign, and leave the Fermi level within 0.5 eV of the gap. At 900 K it is still rising at one of those limits."]}, "run_times": {"this_property": ["r²SCAN+SOC single point with band energies, 4 runs (12 atoms, 72 k-points): from 18 s (bands at 14 k-points) to 1.8 min (bands at 90 k-points) on 16 vCPUs, summing to 4.6 min.", "Gaussian-process model of a hybrid's correction to the bands, 3 runs: 1 to 2 s each on 4 vCPUs, summing to 4 s.", "HSE06+SOC single point with band energies, 3 runs (12 atoms, 36 k-points, light settings): from 7.2 min (bands at 9 k-points) to 15 min (bands at 12 k-points) on 16 vCPUs, summing to 30 min.", "BoltzTraP2, band interpolation and Boltzmann transport (12 atoms, 10 bands, 230 irreducible k-points): 6 s on 4 vCPUs (Intel Xeon).", "BoltzTraP2, band interpolation and search for valleys (12 atoms, 10 bands, 230 irreducible k-points): 2 s on 4 vCPUs (Intel Xeon).", "Together these used 9.2 vCPU-hours."]}}